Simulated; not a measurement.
{"formula": "Sr(OH)I", "space_group": "Pnma", "property": "relaxed structure and formation energy", "method": {"name": "r²SCAN", "program": "dft", "known_error": "On oxides and halides in our tests, it missed measured formation enthalpies by 0.07 eV per atom and volumes by 1% on average. Its competing phases and elements may have used one too. Put on one zero, their energies agreed within 0.13 meV per atom in nine of ten, but about one magnetic run in fifty ended in another state."}, "notes": ["A learned potential took the relaxation's first steps, and DFT finished it. No distortion of lower symmetry was looked for, except any that an order of spins or orbitals brings, so the crystal may be unstable against one.", "The values with spin–orbit coupling rest on a further run, with no atom moved. All the others leave it out.", "The hull is built from a list of measured and predicted phases of these elements, in the same method. Most of those were relaxed by a learned potential and then loosely by DFT, which in a few left the potential's cell as it was.", "The formation energy leaves out zero-point energy, which matters with so much hydrogen.", "Our list of phases has no other structure of this formula, so none was compared.", "The gap in r²SCAN is typically 20 to 30% too narrow, by our tests.", "With spin–orbit coupling a gap in r²SCAN is usually too narrow, so it needn't be nearer the real one than the gap without."], "values": {"formation_energy_eV_per_atom": -2.04, "energy_above_hull_meV_per_atom": 0, "cohesive_energy_eV_per_atom": 4.1, "band_gap_eV": 4.54, "gap_is_direct": true, "least_direct_gap_eV": 4.54, "density_g_per_cm3": 4.3, "volume_Å3_per_atom": 22.35, "magnetic_order": "none", "formation_energy_with_spin_orbit_eV_per_atom": -2.033, "band_gap_with_spin_orbit_eV": 4.36, "least_direct_gap_with_spin_orbit_eV": 4.36, "dimensions_of_bonding": 3, "is_polar": false, "nearest_neighbours_Å": {"O–H": 0.96, "Sr–O": 2.46, "H–I": 3.05}, "neighbours": {"Sr": "3 O (1 at 2.46 and 2 at 2.47 Å) and 5 I (2 at 3.57, 2 at 3.61 and 1 at 3.62 Å) [SrO₃I₅ square antiprism]", "O": "1 H at 0.96 Å and 3 Sr (1 at 2.46 and 2 at 2.47 Å)", "H": "1 O at 0.96 Å, facing 2 I at 3.05 Å (O–H···I 131°)", "I": "2 H at 3.05 Å (bonded to other atoms) and 5 Sr (2 at 3.57, 2 at 3.61 and 1 at 3.62 Å)"}, "shortest_distances_of_other_pairs_Å": {"Sr–Sr": 3.88}, "lowest_mixture_of_other_formulas": [{"formula": "Sr(OH)2", "space_group": "Pnma", "share_of_atoms": 0.625, "formation_energy_eV_per_atom": -1.973, "structure_is_from": "the Materials Project"}, {"formula": "SrI2", "space_group": "Pnma", "share_of_atoms": 0.375, "formation_energy_eV_per_atom": -1.956, "structure_is_from": "the Materials Project"}], "energy_above_that_mixture_meV_per_atom": -73}, "structure": {"cell": {"a": 7.754, "b": 4.26, "c": 10.823}, "sites": [["Sr", "4c", 0.1779, 0.25, 0.0792], ["O", "4c", 0.3678, 0.25, 0.4692], ["H", "4c", 0.2834, 0.25, 0.4037], ["I", "4c", 0.4736, 0.25, 0.8203]], "relaxed_in": "r²SCAN", "before_relaxation": {"source": "a calculated one from the Materials Project", "space_group": "Pnma", "cell": {"a": 7.8, "b": 4.293, "c": 10.89}, "sites": [["Sr", "4c", 0.1785, 0.25, 0.078], ["O", "4c", 0.367, 0.25, 0.4681], ["H", "4c", 0.2821, 0.25, 0.4025], ["I", "4c", 0.4772, 0.25, 0.8197]]}}, "notes_on_the_results": {"notes": ["Through its 3 O and 5 I, Sr shares faces with 2 Sr, edges with 6 Sr, and corners with 8 Sr.", "The formation energy is relative to fcc Sr (ferromagnetic in r²SCAN, unlike the real metal; the moments lower that metal by about 8 meV per Sr atom), O₂ molecules, H₂ molecules and solid I₂.", "The relaxed crystal is itself among the listed phases, one from the Materials Project, and the Materials Project or the COD lists a sample in its space group.", "No moments survive from a start with parallel spins.", "The band gap is direct, at Γ."]}, "run_times": {"relaxation_and_ground_state": ["r²SCAN single point, 3 runs (16 atoms): from 8 s (24 k-points) to 14 s (120 k-points) on 4 vCPUs, summing to 32 s.", "r²SCAN relaxation (16 atoms, 36 k-points, 6 steps): 24 s on 4 vCPUs (Intel Xeon).", "r²SCAN single point with band energies, 2 runs (16 atoms, 36 k-points): 8 s (bands at 4 k-points) and 41 s (bands at 54 k-points) on 4 vCPUs (AMD EPYC).", "r²SCAN+SOC single point with band energies (16 atoms, 24 k-points, bands at 9 k-points): 32 s on 4 vCPUs (AMD EPYC).", "r²SCAN+SOC single point with band energies (16 atoms, 24 k-points, with a search for the band edges over many further k-points): 4 s on one H100 GPU.", "Together these used 9.1 vCPU-minutes and 4 s of an H100."]}}